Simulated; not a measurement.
{"formula": "Pt2TaGa", "space_group": "P4/mmm", "property": "electric field gradients and quadrupole couplings", "method": {"name": "r²SCAN", "program": "dft", "known_error": "These runs use's own PAW data, which differ from the ground state's."}, "notes": ["The gradients are for atoms at rest. Vzz is the tensor's principal value of largest size. A coupling is the size of eQVzz/h, for the isotope's tabulated quadrupole moment Q (Stone, IAEA, INDC(NDS)-0833, 2021).", "Spin–orbit coupling is left out, which can move the gradients at and beside Pt and Ta. In our tests it moved some heavy elements' by next to nothing, and Bi's in Bi₂Se₃ by over half.", "We haven't compared a gradient at Pt with measurement, so the known error doesn't cover it."], "caution": "Some of these results are doubtful; see the notes after them.", "structure": {"cell": {"a": 2.87, "c": 7.503}, "sites": [["Pt", "2g", 0, 0, 0.2631], ["Ta", "1c", 0.5, 0.5, 0], ["Ga", "1d", 0.5, 0.5, 0.5]], "relaxed_in": "r²SCAN", "starting_structure": "a calculated one from the Alexandria database"}, "values": {"sites": {"Pt": {"Vzz_1e21_V_per_m2": 2.24, "asymmetry": 0.0, "Vzz_axis": "along c"}, "Ta": {"Vzz_1e21_V_per_m2": 3.34, "asymmetry": 0.0, "isotope": "181Ta", "quadrupole_coupling_size_MHz": 256, "highest_NQR_line_MHz": 54.9}, "Ga": {"Vzz_1e21_V_per_m2": -2.67, "asymmetry": 0.0, "isotope": "69Ga", "quadrupole_coupling_size_MHz": 11.1, "highest_NQR_line_MHz": 5.53}}}, "ground_state": {"method": "r²SCAN", "program": "dft", "energy_above_hull_meV_per_atom": 141, "magnetic_order": "none"}, "notes_on_the_results": {"notes": ["At Pt, a coarser mesh of k-points changes the gradient by 13%.", "By Löwdin's projections in the DFT code, Pt's d orbitals hold 8.94 electrons, and dxy + dx²−y² − (dxz + dyz)/2 − dz² is +0.01, with z along the axis of Vzz. These counts move charge from anions to cations, so they compare only between sites with like neighbours, and to about 0.03 electron. A positive imbalance makes Vzz more positive, but uneven p orbitals, which aren't counted, often outweigh it.", "The gradient at Pt is what is left of large parts that cancel.", "At Ta and Ga, a coarser mesh of k-points may change the gradient by up to a quarter, or by 0.04 × 10²¹ V/m² where it is small."]}, "run_times": {"this_property": ["r²SCAN single point with electric field gradients (4 atoms, 16,000 k-points): 1.7 min on 4 vCPUs (Intel Xeon).", "r²SCAN single point with electric field gradients on a coarser k-mesh as a check (4 atoms, 6,272 k-points): 28 s on 4 vCPUs (Intel Xeon).", "r²SCAN single point (4 atoms, 3,468 k-points): 40 s on 4 vCPUs (Intel Xeon).", "Together these used 11 vCPU-minutes."]}}